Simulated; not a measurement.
{"formula": "Nb2C", "space_group": "P-3m1", "property": "Seebeck coefficient against doping and temperature", "of": {"carriers": "electrons"}, "method": {"name": "Boltzmann equation at a constant relaxation time, on r²SCAN's bands with spin–orbit coupling", "program": "The DFT code and BoltzTraP2 26.3.1", "known_error": "In our tests on six undoped semimetals at 300 K, it had the wrong sign in four, and missed the measured coefficients by 9 to 177 μV/K. In later tests with the DFT code on ScAs and WSi₂, whose bands overlap by over 1 eV, it had the right signs, and missed their small coefficients by up to 7 μV/K. Our only test on a doped crystal whose bands overlap by over 0.1 eV in r²SCAN was Cu₃SbSe₄, which is really a semiconductor, and there it missed measured coefficients by up to 340 μV/K."}, "notes": ["BoltzTraP2 interpolated the bands from 650 k-points that symmetry leaves distinct, and misses further points near the edges by about 9 meV.", "Each mass is that of one parabolic band with as many electrons and the same conductivity or Seebeck coefficient. Those are of the electrons alone, and count the undoped crystal's own among them.", "The values without an axis are for grains of all orientations side by side.", "While one sign of carrier conducts, the coefficient depends on how the relaxation time changes with energy, and not on its length. The second set of values has scattering in proportion to the density of states, which in doped crystals missed measurements by more, nearly always falling short, and sometimes had the wrong sign. Among undoped semimetals it had the measured sign in CoSi, NbP, NbAs, TaAs and ScAs, but on r²SCAN's bands not in Fe₂VAl.", "Doping only moves the Fermi level in the static crystal's bands, which is crude at 10²¹ per cm³. Phonon drag and polarons are left out, and whether the crystal can be so doped or so heated isn't calculated.", "The remaining notes are on the crystal's structure and ground state.", "A real form can lie above another if it is made at high pressure or temperature. DFT can also misrank two forms, as r²SCAN puts rutile above anatase, and hcp Co above bcc."], "caution": "Some of these results are doubtful; see the notes after them.", "values": {"net_doping_per_cm3": [1e+18, 1e+19, 1e+20, 1e+21], "seebeck_coefficient_microvolt_per_K": {"300 K": [-24, -25, -25, -25], "600 K": [-38, -38, -38, -41], "900 K": [-42, -42, -42, -48]}, "seebeck_coefficient_with_scattering_by_density_of_states_microvolt_per_K": {"300 K": [-17, -17, -16, -13], "600 K": [-36, -36, -36, -30], "900 K": [-46, -45, -45, -40]}, "seebeck_coefficient_by_axis_microvolt_per_K": {"a": {"300 K": [-25, -25, -26, -26], "600 K": [-38, -38, -38, -42], "900 K": [-40, -40, -41, -48]}, "c": {"300 K": [-23, -23, -23, -23], "600 K": [-37, -37, -38, -40], "900 K": [-44, -44, -45, -49]}}, "conductivity_over_relaxation_time_1e18_per_ohm_m_s": {"300 K": [180, 180, 180, 220], "600 K": [190, 190, 190, 220], "900 K": [210, 210, 210, 230]}, "conductivity_over_relaxation_time_by_axis_1e18_per_ohm_m_s": {"a": {"300 K": [170, 170, 170, 200], "600 K": [180, 180, 180, 210], "900 K": [200, 200, 200, 220]}, "c": {"300 K": [200, 200, 200, 240], "600 K": [210, 210, 210, 240], "900 K": [230, 230, 230, 250]}}, "undoped_seebeck_coefficient_microvolt_per_K": {"300 K": -24, "600 K": -38, "900 K": -42}, "undoped_seebeck_coefficient_with_scattering_by_density_of_states_microvolt_per_K": {"300 K": -17, "600 K": -37, "900 K": -46}, "undoped_seebeck_coefficient_by_axis_microvolt_per_K": {"a": {"300 K": -25, "600 K": -38, "900 K": -40}, "c": {"300 K": -23, "600 K": -37, "900 K": -44}}, "undoped_conductivity_over_relaxation_time_1e18_per_ohm_m_s": {"300 K": 180, "600 K": 190, "900 K": 210}, "undoped_conductivity_over_relaxation_time_by_axis_1e18_per_ohm_m_s": {"a": {"300 K": 170, "600 K": 180, "900 K": 200}, "c": {"300 K": 200, "600 K": 210, "900 K": 230}}, "undoped_carriers_of_each_sign_per_cm3": {"300 K": 1.3e+21, "600 K": 1.4e+21, "900 K": 1.7e+21}, "fermi_level_above_the_conduction_band_bottom_eV": {"300 K": [0.25, 0.25, 0.26, 0.3], "600 K": [0.25, 0.25, 0.26, 0.3], "900 K": [0.26, 0.26, 0.26, 0.3]}, "conductivity_mass_in_electron_masses": {"300 K": [0.25, 0.25, 0.25, 0.27], "600 K": [0.27, 0.27, 0.27, 0.29], "900 K": [0.3, 0.3, 0.31, 0.33]}, "seebeck_mass_in_electron_masses": {"300 K": [1.7, 1.7, 1.7, 1.7], "600 K": [1.7, 1.7, 1.7, 1.7], "900 K": [1.7, 1.7, 1.7, 1.8]}, "highest_power_factor_over_relaxation_time_1e10_W_per_m_K2_s": {"300 K": 13, "600 K": 38, "900 K": 54}, "doping_at_that_power_factor_per_cm3": {"300 K": 1e+21, "600 K": 1e+21, "900 K": 1e+21}, "seebeck_coefficient_at_that_power_factor_microvolt_per_K": {"300 K": -25, "600 K": -41, "900 K": -48}, "overlap_of_these_bands_eV": 0.58}, "structure": {"cell": {"a": 3.133, "c": 4.983}, "sites": [["Nb", "2d", "1/3", "2/3", 0.2504], ["C", "1a", 0, 0, 0]], "relaxed_in": "r²SCAN", "starting_structure": "a calculated one from the Materials Project"}, "ground_state": {"method": "r²SCAN", "program": "dft", "energy_above_hull_meV_per_atom": 11, "magnetic_order": "none"}, "notes_on_the_results": {"notes": ["The undoped crystal's own electrons and holes change the coefficient by 10 μV/K or more up to 10²¹ per cm³ at 300 K, up to 10²¹ at 600 K and up to 10²¹ at 900 K, and the second set's often at heavier doping and lower temperature too. Those values hang on the overlap, and on giving electrons and holes the same relaxation time. r²SCAN can close a real gap. HSE06 gives these bands no gap.", "The bands have an overlap of 0.58 eV, against an overlap of 0.69 eV without spin–orbit coupling. A narrow gap or an overlap can change much with the method, and these results with it.", "Within 0.3 eV of their bottom, the conduction bands have minima at a point near k = (0.13, 0.25, 0.33) (12 valleys) and at A (one valley, 0.05 eV higher). Here k is in the reciprocal axes of the conventional cell. Valleys with a barrier of under 15 meV between them count as one.", "If the real crystal has a gap, even HSE06 may leave it too narrow or closed, since the structure was relaxed without one, which can move the bonds that set it.", "The undoped values hang on the overlap, and the coefficient above all on the assumption that electrons and holes have the same relaxation time.", "The highest power factor is sought among the dopings of 10¹⁷ to 10²¹ per cm³ that give the coefficient the carriers' own sign, and leave the Fermi level within 0.5 eV of the overlap. At 300, 600 and 900 K it is still rising at one of those limits. At 300, 600 and 900 K its coefficient is under 100 μV/K in size, so the carriers' own conduction of heat would leave a poor thermoelectric.", "The remaining notes are on the crystal's structure and ground state.", "The crystal lies 11 meV per atom above another structure of this formula, one from the Materials Project in space group Pnma."]}, "run_times": {"this_property": ["r²SCAN+SOC single point with band energies, 3 runs (3 atoms, 1,521 k-points): from 7 s (bands at 119 k-points) to 9 s (bands at 267 k-points) on 16 vCPUs (AMD EPYC), summing to 25 s.", "BoltzTraP2, band interpolation and Boltzmann transport (3 atoms, 6 bands, 650 irreducible k-points): 18 s on 4 vCPUs (AMD EPYC).", "BoltzTraP2, band interpolation and search for valleys (3 atoms, 6 bands, 650 irreducible k-points): 15 s on 4 vCPUs (AMD EPYC).", "Together these used 8.9 vCPU-minutes."]}}